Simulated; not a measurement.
{"property": "XPS core-level shifts at a defect", "host": "4H-SiC", "formula": "SiC", "space_group": "P6_3mc", "defect": "O on a site of C", "symbol": "O_C(0)", "charge": 0, "series": ["Core-level shifts of O in 4H-SiC", "Core-level shifts of the host's atoms around a guest on a site of C in 4H-SiC"], "method": "Every value is calculated by DFT, and not measured, in the plane-wave PAW program VASP 6.6.1. The cell has 160 sites, on a lattice from r²SCAN in our DFT code, with one mean-value k-point, a cutoff of 410 eV and the PAW files C, O and Si_GW. The start is the lowest state of this charge in an earlier search of many sites, shapes and spins, in r²SCAN and HSE06. Its relaxation is in the meta-GGA r²SCAN, as a closed shell. That state's bonds, charges and core levels are used to choose at most three atoms, within 5.5 Å of the defect. On that structure, r²SCAN, the screened hybrid HSE06 and the GGA PBEsol give each one's binding energy as the difference of two total energies (ΔSCF), without and with a whole core hole. Its electron leaves the cell, the valence electrons relax, and the atoms and the other core electrons are held. The hole has no spin, and there is no spin–orbit coupling. Such an energy holds a constant of the PAW file, so only its shift is given, from a reference in the same supercell. Our own code aligns each cell with the perfect one by its far atoms' core levels, and takes out the potential of a charged defect's images, as Kumagai and Oba's point charges (Phys. Rev. B 89, 195205) in the crystal's calculated static permittivity. Bader charges are from critic2, with the smooth valence density summed in the whole density's basins, so they can differ from all-electron ones. The warm-ups start from neutral atoms' density, which in a charged cell draws a harmless warning from VASP's mixer (BRMIX).", "definitions": "A positive shift is to a higher binding energy. It's that between two peaks of one sample, with one Fermi level, in the limit of few defects. A defect that moves the Fermi level also moves all the peaks together, which isn't counted. A charged defect's own potential is counted, with no screening by free carriers or by a nearby defect of the other sign. The initial-state part is from the Kohn–Sham core level in the ground state, and the screening part is the rest, which is negative where the electrons screen the hole better than at the reference. The final state is the one that an SCF with a closed shell reached, and there are no satellites, widths or intensities. Few atoms lie beside a dilute defect, so a shift doesn't show that its peak could be seen. A small v is a vacancy.", "lab_check": "This method missed its lab check, whose mark was a mean miss of 25%. On 36 shifts of a host's atom with one or two known bonds changed, r²SCAN's mean miss was 0.63 eV, or 56% of the measured shifts' mean size (59% in HSE06 and 52% in PBEsol). Of the 34 that were measured at 0.3 eV or more, it gave 33 the right sign and 1 almost no shift, but it gave the smaller shift of Si–H in silicon the wrong sign. All are lines of O, C, Si, Ge or As, so no metal's line was checked, and none was measured at a lone defect in a bulk crystal. They are of the same bond at a surface, at an interface or in a film, where its strain, screening and charge differ. Our shift was too large in 13 of the 14 where our defect was charged (mostly O–H), and too small in 15 of the 22 where it was neutral. On 6 shifts between two forms of a guest, mostly in heavily doped or implanted samples, r²SCAN's mean miss was 2.55 eV (89%), with every sign right. Most of that miss is from two shifts in SiO₂ between forms of opposite charge, which it made about 2.5 times too large.", "known_error": "In our tests in r²SCAN, a cell about twice as large moved 35 shifts at 16 charged defects by a mean 0.02 eV (1.5% of their mean size) and at most 0.08, and 12 shifts at 6 neutral ones by a mean 0.04 eV (6%) and at most 0.15, at a deep defect in silicon. A cutoff of 600 eV with harder PAW files for the light elements moved 20 shifts by a mean 0.01 eV (0.7%). Like atoms' core levels in the perfect cells differ by up to 0.04 eV, and mostly by under 0.01, so a shift of under 0.1 eV means little. Searching 61 defects again, with three times the random moves, found a lower state at 7 of their 183 stable charges (4%).", "notes": ["In our tests on a few gas molecules, the frozen core of this PAW file for Si made Si 2p shifts about 10% larger than all-electron ΔSCF's in PySCF with bonds to F or Cl, and about 20% with bonds to O."], "lines": [{"line": "O 1s", "atom": "O1", "which": "the defect's own O", "neighbours_in_r²SCAN": "2 Si at 1.68 Å", "Bader_charge_in_r²SCAN_e": -1.66, "against": "the line of O_C(+2) in the same crystal", "shift_eV": {"r²SCAN": -2.73, "HSE06": -2.76, "PBEsol": -2.53}, "agreement_between_methods": "The three methods agree on the sign. They span 0.23 eV, or 9% of their mean size.", "parts_in_r²SCAN_eV": {"initial_state": -3.2, "screening": 0.47}, "alignment_and_images_included_in_r²SCAN_eV": -0.66, "reference_sites_in_r²SCAN": [{"neighbours": "4 Si at 2.00 to 2.02 Å", "Bader_charge_e": -1.66}]}, {"line": "Si 2p", "atom": "Si2", "which": "the Si whose bonds the defect changes most, or one of several such, which is on or near a site of its own, 1.7 Å from the nearest part of the defect", "neighbours_in_r²SCAN": "1 O at 1.68 Å and 3 C at 1.84 to 1.91 Å", "Bader_charge_in_r²SCAN_e": 2.84, "against": "the line of Si on the same kind of site in the perfect crystal", "shift_eV": {"r²SCAN": 0.65, "HSE06": 0.65, "PBEsol": 0.58}, "shift_from_the_mean_line_of_all_its_sites_eV": {"r²SCAN": 0.67, "HSE06": 0.67, "PBEsol": 0.61}, "agreement_between_methods": "The three methods agree on the sign. They span 0.07 eV, or 11% of their mean size.", "parts_in_r²SCAN_eV": {"initial_state": 0.51, "screening": 0.14}, "alignment_and_images_included_in_r²SCAN_eV": 0.0, "reference_sites_in_r²SCAN": [{"share": 0.5, "neighbours": "4 C at 1.88 to 1.89 Å", "Bader_charge_e": 2.74, "shift_from_the_mean_eV": -0.02}, {"is_this_atom's": true, "share": 0.5, "neighbours": "4 C at 1.89 to 1.90 Å", "Bader_charge_e": 2.73, "shift_from_the_mean_eV": 0.02}]}, {"line": "C 1s", "atom": "C15", "which": "of the C at and around the defect, the one with the largest initial-state shift, which is on or near a site of its own, 3.1 Å from the nearest part of the defect", "neighbours_in_r²SCAN": "4 Si at 1.90 to 1.91 Å", "Bader_charge_in_r²SCAN_e": -2.71, "against": "the line of C on the same kind of site in the perfect crystal", "shift_eV": {"r²SCAN": 0.32, "HSE06": 0.33, "PBEsol": 0.31}, "shift_from_the_mean_line_of_all_its_sites_eV": {"r²SCAN": 0.29, "HSE06": 0.3, "PBEsol": 0.28}, "agreement_between_methods": "The three methods agree on the sign. They span 0.02 eV, or 6% of their mean size.", "parts_in_r²SCAN_eV": {"initial_state": 0.37, "screening": -0.05}, "alignment_and_images_included_in_r²SCAN_eV": 0.0, "reference_sites_in_r²SCAN": [{"is_this_atom's": true, "share": 0.5, "neighbours": "4 Si at 1.88 to 1.90 Å", "Bader_charge_e": -2.73, "shift_from_the_mean_eV": -0.03}, {"share": 0.5, "neighbours": "4 Si at 1.89 Å", "Bader_charge_e": -2.73, "shift_from_the_mean_eV": 0.03}]}], "structure_in_r²SCAN": {"shape": "One O lies 0.71 Å from a 4-fold site of C, with 2 Si at 1.68 Å. The site of C that holds O is of kind 2 of 2, which has 4 Si at 1.89 Å in the perfect crystal.", "largest_force_eV_per_Å": 0.02, "triplet_above_the_closed_shell_at_this_structure_and_k_point_eV": 1.96, "nearest_and_most_shifted_atoms": {"columns": "atom, x, y and z (Å from the defect's middle), Bader charge (e), and initial-state shift (eV; C 1s, O 1s and Si 2p) from its own site in the perfect crystal, or for one of the defect's own atoms from its reference", "rows": ["O1 0.000 0.000 0.000 -1.66 -3.20", "Si2 -1.179 0.698 0.971 +2.84 +0.51", "Si3 0.387 -0.203 -1.623 +2.85 +0.49", "Si4 0.692 -1.963 1.144 +2.08 +0.07", "Si5 2.083 0.416 1.151 +2.06 +0.01", "C6 -1.089 -1.161 -2.162 -2.75 -0.10", "C7 -2.652 -0.256 0.401 -2.75 -0.07", "C8 -1.078 2.445 0.402 -2.75 -0.07", "C9 0.479 1.555 -2.158 -2.75 -0.09", "C10 -0.952 -2.831 0.435 -2.66 +0.29", "Si11 -2.611 -0.265 -1.494 +2.74 +0.06", "Si12 -1.058 2.426 -1.493 +2.74 +0.05", "C13 2.003 2.267 0.433 -2.66 +0.30", "C14 1.985 -1.121 -2.046 -2.71 +0.34", "C15 -1.008 0.601 2.868 -2.71 +0.37", "Si16 -1.022 -2.905 -1.461 +2.73 +0.02", "Si17 -2.566 -0.272 3.548 +2.73 +0.11", "Si18 2.025 -1.146 -3.979 +2.71 +0.18"]}, "references": {"O_C(+2)": "One O lies on a 4-fold site of C, with 4 Si at 2.00 to 2.02 Å. The site of C that holds O is of kind 1 of 2, which has 4 Si at 1.88 to 1.90 Å in the perfect crystal."}, "primitive_cell_Å": ["3.0779 0.0000 0.0000", "-1.5390 2.6655 0.0000", "0.0000 0.0000 10.0772"], "supercell_matrix": [[0, 4, 0], [2, -1, -1], [-5, -2, 0]], "nearest_image_Å": 12.3}, "run_times": ["r²SCAN relaxation in VASP, with core levels and a triplet's single point, 2 runs (160 atoms): 383 to 726 s each on 16 vCPUs (AMD EPYC, Intel Xeon).", "r²SCAN relaxation of the perfect cell in VASP, with core levels and Bader charges (160 atoms): 369 s on 16 vCPUs (AMD EPYC).", "r²SCAN single point in VASP, and its Bader charges in critic2, 3 runs (160 atoms): 221 to 310 s each on 16 vCPUs (AMD EPYC).", "r²SCAN single points without a core hole and with each, in VASP, from a semilocal warm-up, 4 runs (160 atoms): 379 to 1,062 s each on 16 vCPUs (AMD EPYC).", "HSE06 single point without a core hole, in VASP, from a semilocal warm-up, 3 runs (160 atoms): 397 to 713 s each on 16 vCPUs (AMD EPYC).", "HSE06 single point with a core hole, in VASP, from a semilocal warm-up, 8 runs (160 atoms): 397 to 757 s each on 16 vCPUs (AMD EPYC).", "PBEsol single points without a core hole and with each, in VASP, from a semilocal warm-up, 4 runs (160 atoms): 113 to 617 s each on 16 vCPUs (AMD EPYC, Intel Xeon).", "PBEsol single point without a core hole, in VASP, from a semilocal warm-up (160 atoms): 72 s on 16 vCPUs (AMD EPYC)."]}